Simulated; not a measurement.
{"formula": "GaPO3Se", "space_group": "P1", "property": "effective masses", "method": {"name": "r²SCAN without spin–orbit coupling or phonons, as the bare bands' conductivity masses, averaged over each edge's carriers at 300 K", "program": "The DFT code and BoltzTraP2 26.3.1", "known_error": "We have no test on bands as narrow as its holes', whose masses depend strongly on the functional, and whose real carriers often hop as small polarons, while in our tests the electrons' masses of 12 semiconductors were 8% off HSE06's."}, "notes": ["A carrier's mass is the harmonic mean over directions.", "The distance to the next band is the least at one k-point, among the states within 0.1 eV of the edge.", "Coordinates of k are in the reciprocal axes of the conventional cell.", "The remaining notes are on the crystal's structure and ground state.", "The gap in r²SCAN is typically 20 to 30% too narrow, by our tests."], "structure": {"cell": {"a": 4.867, "b": 5.015, "c": 5.562, "alpha": 112.66, "beta": 92.83, "gamma": 117.77}, "sites": [["Ga", "1a", 0, 0, 0], ["P", "1a", 0.7417, 0.4893, 0.2334], ["O", "1a", 0.4077, 0.2662, 0.2543], ["O", "1a", 0.7333, 0.7458, 0.1519], ["O", "1a", 0.8538, 0.2857, 0.0233], ["Se", "1a", 0.1256, 0.7389, 0.6113]], "relaxed_in": "r²SCAN", "starting_structure": "a calculated one from the Open Quantum Materials Database"}, "values": {"electron_mass_mₑ": 0.48, "electron_masses_by_direction_mₑ": {"at 8° from [111]": 0.38, "at 14° from [1−1−1]": 0.48, "at 26° from [01−1]": 0.66}, "electron_density_of_states_mass_mₑ": 0.48, "effective_density_of_conduction_states_at_300_K_per_cm3": 8.3e+18, "conduction_bottom_at": "Γ", "distance_to_the_next_conduction_band_eV": 2.23, "hole_mass_mₑ": 4.6, "hole_masses_by_direction_mₑ": {"at 18° from [101]": 2.7, "at 15° from the normal to the ac plane": 4.8, "at 25° from a": 14}, "hole_density_of_states_mass_mₑ": 4.9, "effective_density_of_valence_states_at_300_K_per_cm3": 2.7e+20, "valence_top_at": "zone-boundary point k = (0.5, 0, −0.5)", "distance_to_the_next_valence_band_eV": 1.06}, "ground_state": {"method": "r²SCAN", "program": "dft", "energy_above_hull_meV_per_atom": 87, "magnetic_order": "none"}, "run_times": {"this_property": ["r²SCAN single point with band energies, 5 runs (6 atoms, 80 k-points): from 16 s (bands at 237 k-points) to 21 s (bands at 320 k-points) on 4 vCPUs (AMD EPYC), summing to 93 s.", "BoltzTraP2, band interpolation and Boltzmann transport (6 atoms, 2 bands, 747 irreducible k-points): 18 s on 4 vCPUs (AMD EPYC).", "Together these used 7.4 vCPU-minutes."]}}